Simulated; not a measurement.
{"series": "Core levels after adsorption of PhSH on hydroxylated amorphous oxides", "what_changes": "the oxide", "about": "These values are gathered from the members' own records, and the series may have further members that aren't given here. A pair of members is compared in the methods that have both. The methods disagree on it if two put it in opposite orders, each by more than any stated margin, and it's otherwise too close to tell if one is within that margin. Signs are counted likewise. A percentage is null where the mean size is within the margin. Agreement between methods doesn't show that they're right.", "quantities": [{"quantity": "S 2p3/2 binding energy from the clean face's vacuum level, in eV", "methods_and_checks": ["Plane-wave PAW DFT in VASP 6.6.1, as the difference of total energies with and without a core hole, corrected on a surface for the hole's periodic images. Each functional takes the same structure, which r²SCAN+rVV10 in our DFT code relaxed, mostly from a learned potential's proposal. Each element's binding energies are tied to one measured line, so the functionals' agreement on their size shows little, and it's their changes between members that test them. The runs have a frozen core, and on our test molecules r²SCAN's 2p shifts of Al, Si, P and S were on average 6 to 7% larger than all-electron PySCF's, by up to 0.6 eV, and some metals' were off by as large a share or more. A small shift whose initial- and final-state parts nearly cancel can be off by a larger one. A member with unlike atoms of an element gives the sort that its note names. Unless the quantity names an element, that atom can be of another element from one member to the next, as the one that binds comes first. Outside metals each face has its own zero, its vacuum level, so a change of binding energy between faces includes that of their potentials, and spectra wouldn't show it as it stands. Members can differ in their site and coverage, and their own records have the known errors."], "members": [{"member": "amorphous Al₂O₃ with 7.2 OH per nm²", "note": "2p3/2 of S in PhSH (which has no bond to the surface), bonded to H and C; its sort is unchecked against measurements", "r²SCAN": 169.52, "HSE06": 169.58, "PBEsol": 169.45}, {"member": "amorphous SiO₂ with 4.1 OH per nm²", "note": "2p3/2 of S in PhSH (which has no bond to the surface), bonded to H and C; its sort is unchecked against measurements", "r²SCAN": 169.08, "HSE06": 169.11, "PBEsol": 169.08}, {"member": "amorphous HfO₂ with 6.7 OH per nm²", "note": "2p3/2 of S in PhSH, bonded to H and C, and to Hf of the surface; its sort is unchecked against measurements", "r²SCAN": 168.73, "HSE06": 168.8, "PBEsol": 168.64}], "agreement": {"margin": 0.1, "all methods": {"on_each_member's_sign": {"agree": 3, "disagree": 0}, "on_each_pair's_order": {"agree": 3, "disagree": 0}}, "HSE06 against r²SCAN": {"on_each_member's_sign": {"agree": 3, "disagree": 0}, "on_each_pair's_order": {"agree": 3, "disagree": 0}, "mean_difference": 0.0533, "mean_absolute_difference_as_percent_of_the_mean_size": 0.0, "mean_absolute_difference_in_changes_between_members_as_percent_of_their_mean_size": 5.1}, "PBEsol against r²SCAN": {"on_each_member's_sign": {"agree": 3, "disagree": 0}, "on_each_pair's_order": {"agree": 3, "disagree": 0}, "mean_difference": -0.0533, "mean_absolute_difference_as_percent_of_the_mean_size": 0.0, "mean_absolute_difference_in_changes_between_members_as_percent_of_their_mean_size": 11.4}}}, {"quantity": "shift from free PhSH's S bonded to H and C, in eV", "methods_and_checks": ["Plane-wave PAW DFT in VASP 6.6.1, as the difference of total energies with and without a core hole, corrected on a surface for the hole's periodic images. Each functional takes the same structure, which r²SCAN+rVV10 in our DFT code relaxed, mostly from a learned potential's proposal. Each element's binding energies are tied to one measured line, so the functionals' agreement on their size shows little, and it's their changes between members that test them. The runs have a frozen core, and on our test molecules r²SCAN's 2p shifts of Al, Si, P and S were on average 6 to 7% larger than all-electron PySCF's, by up to 0.6 eV, and some metals' were off by as large a share or more. A small shift whose initial- and final-state parts nearly cancel can be off by a larger one. A member with unlike atoms of an element gives the sort that its note names. Unless the quantity names an element, that atom can be of another element from one member to the next, as the one that binds comes first. Outside metals each face has its own zero, its vacuum level, so a change of binding energy between faces includes that of their potentials, and spectra wouldn't show it as it stands. Members can differ in their site and coverage, and their own records have the known errors."], "members": [{"member": "amorphous Al₂O₃ with 7.2 OH per nm²", "note": "2p3/2 of S in PhSH (which has no bond to the surface), bonded to H and C; counted from free PhSH's S bonded to H and C; its sort is unchecked against measurements", "r²SCAN": 0.11, "HSE06": 0.15, "PBEsol": 0.02}, {"member": "amorphous SiO₂ with 4.1 OH per nm²", "note": "2p3/2 of S in PhSH (which has no bond to the surface), bonded to H and C; counted from free PhSH's S bonded to H and C; its sort is unchecked against measurements", "r²SCAN": -0.32, "HSE06": -0.32, "PBEsol": -0.36}, {"member": "amorphous HfO₂ with 6.7 OH per nm²", "note": "2p3/2 of S in PhSH, bonded to H and C, and to Hf of the surface; counted from free PhSH's S bonded to H and C; its sort is unchecked against measurements", "r²SCAN": -0.68, "HSE06": -0.63, "PBEsol": -0.79}], "agreement": {"margin": 0.1, "all methods": {"on_each_member's_sign": {"agree": 2, "disagree": 0, "too_close_to_tell": 1}, "on_each_pair's_order": {"agree": 3, "disagree": 0}}, "HSE06 against r²SCAN": {"on_each_member's_sign": {"agree": 3, "disagree": 0}, "on_each_pair's_order": {"agree": 3, "disagree": 0}, "mean_difference": 0.03, "mean_absolute_difference_as_percent_of_the_mean_size": 8.1, "mean_absolute_difference_in_changes_between_members_as_percent_of_their_mean_size": 6.3}, "PBEsol against r²SCAN": {"on_each_member's_sign": {"agree": 2, "disagree": 0, "too_close_to_tell": 1}, "on_each_pair's_order": {"agree": 3, "disagree": 0}, "mean_difference": -0.08, "mean_absolute_difference_as_percent_of_the_mean_size": 21.6, "mean_absolute_difference_in_changes_between_members_as_percent_of_their_mean_size": 8.9}}}, {"quantity": "C 1s binding energy from the clean face's vacuum level, in eV", "methods_and_checks": ["Plane-wave PAW DFT in VASP 6.6.1, as the difference of total energies with and without a core hole, corrected on a surface for the hole's periodic images. Each functional takes the same structure, which r²SCAN+rVV10 in our DFT code relaxed, mostly from a learned potential's proposal. Each element's binding energies are tied to one measured line, so the functionals' agreement on their size shows little, and it's their changes between members that test them. The runs have a frozen core, and on our test molecules r²SCAN's 2p shifts of Al, Si, P and S were on average 6 to 7% larger than all-electron PySCF's, by up to 0.6 eV, and some metals' were off by as large a share or more. A small shift whose initial- and final-state parts nearly cancel can be off by a larger one. A member with unlike atoms of an element gives the sort that its note names. Unless the quantity names an element, that atom can be of another element from one member to the next, as the one that binds comes first. Outside metals each face has its own zero, its vacuum level, so a change of binding energy between faces includes that of their potentials, and spectra wouldn't show it as it stands. Members can differ in their site and coverage, and their own records have the known errors."], "members": [{"member": "amorphous Al₂O₃ with 7.2 OH per nm²", "note": "1s of C in PhSH (which has no bond to the surface), bonded to 2 C and S; its sort is unchecked against measurements", "r²SCAN": 291.01, "HSE06": 291.09, "PBEsol": 291.03}, {"member": "amorphous SiO₂ with 4.1 OH per nm²", "note": "1s of C in PhSH (which has no bond to the surface), bonded to 2 C and S; its sort is unchecked against measurements", "r²SCAN": 290.6, "HSE06": 290.64, "PBEsol": 290.64}, {"member": "amorphous HfO₂ with 6.7 OH per nm²", "note": "1s of C in PhSH, bonded to 2 C and S; its sort is unchecked against measurements", "r²SCAN": 290.49, "HSE06": 290.58, "PBEsol": 290.49}], "agreement": {"margin": 0.1, "all methods": {"on_each_member's_sign": {"agree": 3, "disagree": 0}, "on_each_pair's_order": {"agree": 2, "disagree": 0, "too_close_to_tell": 1}}, "HSE06 against r²SCAN": {"on_each_member's_sign": {"agree": 3, "disagree": 0}, "on_each_pair's_order": {"agree": 2, "disagree": 0, "too_close_to_tell": 1}, "mean_difference": 0.07, "mean_absolute_difference_as_percent_of_the_mean_size": 0.0, "mean_absolute_difference_in_changes_between_members_as_percent_of_their_mean_size": 9.6}, "PBEsol against r²SCAN": {"on_each_member's_sign": {"agree": 3, "disagree": 0}, "on_each_pair's_order": {"agree": 3, "disagree": 0}, "mean_difference": 0.02, "mean_absolute_difference_as_percent_of_the_mean_size": 0.0, "mean_absolute_difference_in_changes_between_members_as_percent_of_their_mean_size": 7.7}}}, {"quantity": "shift from free PhSH's C bonded to 2 C and S, in eV", "methods_and_checks": ["Plane-wave PAW DFT in VASP 6.6.1, as the difference of total energies with and without a core hole, corrected on a surface for the hole's periodic images. Each functional takes the same structure, which r²SCAN+rVV10 in our DFT code relaxed, mostly from a learned potential's proposal. Each element's binding energies are tied to one measured line, so the functionals' agreement on their size shows little, and it's their changes between members that test them. The runs have a frozen core, and on our test molecules r²SCAN's 2p shifts of Al, Si, P and S were on average 6 to 7% larger than all-electron PySCF's, by up to 0.6 eV, and some metals' were off by as large a share or more. A small shift whose initial- and final-state parts nearly cancel can be off by a larger one. A member with unlike atoms of an element gives the sort that its note names. Unless the quantity names an element, that atom can be of another element from one member to the next, as the one that binds comes first. Outside metals each face has its own zero, its vacuum level, so a change of binding energy between faces includes that of their potentials, and spectra wouldn't show it as it stands. Members can differ in their site and coverage, and their own records have the known errors."], "members": [{"member": "amorphous Al₂O₃ with 7.2 OH per nm²", "note": "1s of C in PhSH (which has no bond to the surface), bonded to 2 C and S; counted from free PhSH's C bonded to 2 C and S; its sort is unchecked against measurements", "r²SCAN": -0.13, "HSE06": -0.12, "PBEsol": -0.22}, {"member": "amorphous SiO₂ with 4.1 OH per nm²", "note": "1s of C in PhSH (which has no bond to the surface), bonded to 2 C and S; counted from free PhSH's C bonded to 2 C and S; its sort is unchecked against measurements", "r²SCAN": -0.55, "HSE06": -0.57, "PBEsol": -0.61}, {"member": "amorphous HfO₂ with 6.7 OH per nm²", "note": "1s of C in PhSH, bonded to 2 C and S; counted from free PhSH's C bonded to 2 C and S; its sort is unchecked against measurements", "r²SCAN": -0.66, "HSE06": -0.62, "PBEsol": -0.75}], "agreement": {"margin": 0.1, "all methods": {"on_each_member's_sign": {"agree": 3, "disagree": 0}, "on_each_pair's_order": {"agree": 2, "disagree": 0, "too_close_to_tell": 1}}, "HSE06 against r²SCAN": {"on_each_member's_sign": {"agree": 3, "disagree": 0}, "on_each_pair's_order": {"agree": 2, "disagree": 0, "too_close_to_tell": 1}, "mean_difference": 0.01, "mean_absolute_difference_as_percent_of_the_mean_size": 5.2, "mean_absolute_difference_in_changes_between_members_as_percent_of_their_mean_size": 11.3}, "PBEsol against r²SCAN": {"on_each_member's_sign": {"agree": 3, "disagree": 0}, "on_each_pair's_order": {"agree": 3, "disagree": 0}, "mean_difference": -0.08, "mean_absolute_difference_as_percent_of_the_mean_size": 17.9, "mean_absolute_difference_in_changes_between_members_as_percent_of_their_mean_size": 5.7}}}, {"quantity": "shift from free PhSH's C bonded to H and 2 C, in eV", "methods_and_checks": ["Plane-wave PAW DFT in VASP 6.6.1, as the difference of total energies with and without a core hole, corrected on a surface for the hole's periodic images. Each functional takes the same structure, which r²SCAN+rVV10 in our DFT code relaxed, mostly from a learned potential's proposal. Each element's binding energies are tied to one measured line, so the functionals' agreement on their size shows little, and it's their changes between members that test them. The runs have a frozen core, and on our test molecules r²SCAN's 2p shifts of Al, Si, P and S were on average 6 to 7% larger than all-electron PySCF's, by up to 0.6 eV, and some metals' were off by as large a share or more. A small shift whose initial- and final-state parts nearly cancel can be off by a larger one. A member with unlike atoms of an element gives the sort that its note names. Unless the quantity names an element, that atom can be of another element from one member to the next, as the one that binds comes first. Outside metals each face has its own zero, its vacuum level, so a change of binding energy between faces includes that of their potentials, and spectra wouldn't show it as it stands. Members can differ in their site and coverage, and their own records have the known errors."], "members": [{"member": "amorphous Al₂O₃ with 7.2 OH per nm²", "note": "1s of C in PhSH (which has no bond to the surface), bonded to H and 2 C; counted from free PhSH's C bonded to H and 2 C (the mean of 5 such atoms, at 290.27 eV in r²SCAN, which lie from 290.09 to 290.37); its sort is unchecked against measurements", "r²SCAN": -0.2, "HSE06": -0.19, "PBEsol": -0.28}, {"member": "amorphous SiO₂ with 4.1 OH per nm²", "note": "1s of C in PhSH (which has no bond to the surface), bonded to H and 2 C; counted from free PhSH's C bonded to H and 2 C (the one at 290.37 eV in r²SCAN, 1.39 and 1.39 Å from its heavy neighbours); its sort is unchecked against measurements. Of its like atoms that share a line, only the one with the hole gives the shift. They differ in the gas, so a step to another member can include a change of atom.", "r²SCAN": -0.74, "HSE06": -0.76, "PBEsol": -0.79}, {"member": "amorphous HfO₂ with 6.7 OH per nm²", "note": "1s of C in PhSH, bonded to H and 2 C; counted from free PhSH's C bonded to H and 2 C (the mean of 5 such atoms, at 290.27 eV in r²SCAN, which lie from 290.09 to 290.37); its sort is unchecked against measurements", "r²SCAN": -0.65, "HSE06": -0.63, "PBEsol": -0.75}], "agreement": {"margin": 0.1, "all methods": {"on_each_member's_sign": {"agree": 3, "disagree": 0}, "on_each_pair's_order": {"agree": 2, "disagree": 0, "too_close_to_tell": 1}}, "HSE06 against r²SCAN": {"on_each_member's_sign": {"agree": 3, "disagree": 0}, "on_each_pair's_order": {"agree": 2, "disagree": 0, "too_close_to_tell": 1}, "mean_difference": 0.00333, "mean_absolute_difference_as_percent_of_the_mean_size": 3.1, "mean_absolute_difference_in_changes_between_members_as_percent_of_their_mean_size": 7.4}, "PBEsol against r²SCAN": {"on_each_member's_sign": {"agree": 3, "disagree": 0}, "on_each_pair's_order": {"agree": 2, "disagree": 0, "too_close_to_tell": 1}, "mean_difference": -0.0767, "mean_absolute_difference_as_percent_of_the_mean_size": 14.5, "mean_absolute_difference_in_changes_between_members_as_percent_of_their_mean_size": 9.3}}}]}